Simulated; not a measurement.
{"formula": "Cu3OF5", "space_group": "P-1", "property": "relaxed structure and formation energy", "method": {"name": "r²SCAN", "program": "dft", "known_error": "On oxides and halides in our tests, it missed measured formation enthalpies by 0.07 eV per atom and volumes by 1% on average. Its competing phases and elements may have used any of our builds. Put on one zero, their energies agreed within 0.13 meV per atom in nine of ten, but about one magnetic run in fifty ended in another state."}, "notes": ["A learned potential took the relaxation's first steps, and DFT finished it. No distortion of lower symmetry was looked for, except any that an order of spins or orbitals brings, so the crystal may be unstable against one.", "The hull is built from a list of measured and predicted phases of these elements, in the same method. Most of those were relaxed by a learned potential and then loosely by DFT, which in a few left the potential's cell as it was.", "In our tests the cohesive energies of 22 transition metals missed by 0.4 eV per atom on average, and a compound carries its elements' errors in proportion.", "A label such as Cu1 counts that element's sites, in the structure's order.", "The formation energy is relative to fcc Cu, O₂ molecules and F₂ molecules.", "Its gap is called direct or indirect in the zone of the magnetic cell, which is twice as large as the crystal's primitive cell and folds its bands.", "r²SCAN can choose the wrong magnetic order, or give one to a crystal that really has none."], "caution": "Some of these results are doubtful; see the notes after them.", "structure": {"cell": {"a": 5.265, "b": 5.647, "c": 7.113, "alpha": 78.88, "beta": 75.46, "gamma": 73.93}, "sites": [["Cu", "1a", 0, 0, 0], ["Cu", "1b", 0, 0, 0.5], ["Cu", "2i", 0.3124, 0.3042, 0.1569], ["Cu", "2i", 0.3433, 0.3437, 0.6712], ["O", "2i", 0.0904, 0.0865, 0.2073], ["F", "2i", 0.014, 0.5935, 0.1742], ["F", "2i", 0.2347, 0.2069, 0.4922], ["F", "2i", 0.2995, 0.7109, 0.4876], ["F", "2i", 0.3612, 0.9698, 0.8625], ["F", "2i", 0.4595, 0.4773, 0.8455]], "relaxed_in": "r²SCAN", "before_relaxation": {"source": "a calculated one from the Materials Project", "space_group": "P-1", "cell": {"a": 5.385, "b": 5.741, "c": 7.233, "alpha": 78.61, "beta": 74.91, "gamma": 74.86}, "sites": [["Cu", "1a", 0, 0, 0], ["Cu", "1b", 0, 0, 0.5], ["Cu", "2i", 0.3118, 0.3088, 0.1611], ["Cu", "2i", 0.3403, 0.3434, 0.6698], ["O", "2i", 0.092, 0.0919, 0.2048], ["F", "2i", 0.0148, 0.5976, 0.1758], ["F", "2i", 0.2279, 0.2239, 0.488], ["F", "2i", 0.3101, 0.7187, 0.4842], ["F", "2i", 0.3663, 0.9569, 0.857], ["F", "2i", 0.4601, 0.4645, 0.8493]]}}, "values": {"formation_energy_eV_per_atom": -1.535, "energy_above_hull_meV_per_atom": 81, "cohesive_energy_eV_per_atom": 3.64, "band_gap_eV": 0.26, "gap_is_direct": false, "least_direct_gap_eV": 0.34, "density_g_per_cm3": 5.14, "volume_Å3_per_atom": 10.83, "magnetic_order": "antiferromagnetic", "kind_of_order_is_decided_in_this_method": true, "net_moment_μB_per_formula_unit": 0.0, "dimensions_of_bonding": 3, "is_polar": false, "nearest_neighbours_Å": {"Cu–O": 1.84, "Cu–F": 1.87}, "neighbours": {"Cu1": "2 O at 1.84 Å and 4 F (2 at 1.88 and 2 at 2.38 Å) [CuO₂F₄ octahedron, uneven bonds, angles 78 to 102°]", "Cu2": "4 F (2 at 1.91 and 2 at 1.93 Å) and 2 O at 2.01 Å [CuF₄O₂ octahedron, angles 83 to 97°]", "Cu3": "1 O at 1.85 Å and 5 F (3 at 1.93 to 1.96 and 2 at 2.28 to 2.30 Å) [CuOF₅ octahedron, uneven bonds, angles 69 to 121°]", "Cu4": "6 F (4 at 1.87 to 1.91 and 2 at 2.21 to 2.27 Å) [CuF₆ octahedron, uneven bonds, angles 81 to 101°]", "O": "3 Cu (1 at 1.84, 1 at 1.85 and 1 at 2.01 Å)", "F1": "3 Cu (1 at 1.90, 1 at 1.93 and 1 at 2.38 Å, the nearest two 134° apart)", "F2, F3, F4 and F5": "3 Cu (2 at 1.87 to 1.96 and 1 at 2.21 to 2.30 Å, the nearest two 132 to 140° apart)"}, "shortest_distances_of_other_pairs_Å": {"Cu–Cu": 3.09}, "lowest_mixture_of_other_formulas": [{"formula": "CuF2", "space_group": "P2_1/c", "share_of_atoms": 0.667, "formation_energy_eV_per_atom": -1.833, "structure_is_from": "the Materials Project"}, {"formula": "Cu2OF2", "space_group": "C2/c", "share_of_atoms": 0.278, "formation_energy_eV_per_atom": -1.414, "structure_is_from": "our own calculations"}, {"formula": "O2", "space_group": "C2/m", "share_of_atoms": 0.056, "formation_energy_eV_per_atom": -0.028, "structure_is_from": "the Materials Project"}], "energy_above_that_mixture_meV_per_atom": 81}, "notes_on_the_results": {"notes": ["Through their 2 O and 4 F, Cu1 and Cu2 each share edges with 2 Cu, and corners with 8 Cu (Cu–O/F–Cu 119 to 138°). Through its 1 O and 5 F, Cu3 shares edges with 2 Cu, and corners with 8 Cu (Cu–O/F–Cu 109 to 140°). Through its 6 F, Cu4 shares edges with 2 Cu, and corners with 8 Cu (Cu–F–Cu 109 to 140°).", "Another structure of this formula, one from the Materials Project in space group P-1 too but with its atoms arranged differently, lies 10 meV per atom below the crystal. That structure has a formation energy of −1.545 eV per atom and 11.1 Å³ per atom, and is listed with 18 atoms in its primitive cell. On its own mesh of k-points, that structure's gap is 0.1 eV in r²SCAN (a full calculation may find another magnetic order, and a gap that differs by about 1 eV).", "Without a U, the gap in r²SCAN of a compound with moments on an open d shell can be several times too narrow."]}, "run_times": {"relaxation_and_ground_state": ["The learned potential PET-MAD, first guess at the structure, which DFT may not use (18 atoms): 15 s on 4 vCPUs (AMD EPYC).", "r²SCAN single point, 51 runs: from 8 s (18 atoms, 140 k-points, light settings) to 2.5 min (36 atoms, 240 k-points, spin-polarised) on 16 vCPUs, summing to 24 min.", "r²SCAN relaxation (18 atoms, 210 k-points, spin-polarised, 9 steps): 30 min on 16 vCPUs (AMD EPYC).", "r²SCAN relaxation, 5 runs (spin-polarised): from 40 s (36 atoms, 56 k-points, 6 steps) to 1.9 min (18 atoms, 210 k-points, 15 steps) on 16 vCPUs (AMD EPYC), summing to 5.9 min.", "r²SCAN single point with band energies, 2 runs (36 atoms, 240 k-points, spin-polarised): 1.7 min (bands at 66 k-points) and 2.7 min (bands at 192 k-points) on 16 vCPUs (AMD EPYC).", "Together these used 17 vCPU-hours."]}}